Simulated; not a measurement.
{"material": "amorphous Co₅₅B₂₂Fe₁₈Sc₅", "nominal_atomic_percent": {"B": 22.0, "Co": 55.0, "Fe": 18.0, "Sc": 5.0}, "how_its_cells_were_made": "The learned potential PET-OMat-S 1.0 cooled 4 melts of about 100 atoms (starting temperature 2600 to 2800 K) at 71 to 77 K/ps, with its pressure corrected to DFT's, to 45% of their starting temperature, and then to 300 K in a few ps. VASP, in r²SCAN at one k-point, with collinear spin from a ferromagnetic start, then relaxed each glass's atoms and volume at 0 K. So fast a quench leaves more disorder than a real glass has, and the composition may really crystallise or unmix.", "cell": "Number 1 of 4. One cell's values scatter about the glass's.", "atoms_in_the_cell": {"B": 22, "Co": 55, "Fe": 18, "Sc": 5}, "structure": {"method": "A learned potential's quench, relaxed in r²SCAN by VASP.", "cubic_cell_side_angstrom": 10.128, "positions_angstrom": {"B": [[0.9, 1.11, 3.76], [3.53, 6.4, 5.85], [8.65, 6.56, 8.03], [2.18, 10.04, 6.91], [4.82, 7.71, 3.19], [7.93, 4.06, 3.99], [5.78, 9.19, 2.14], [1.98, 3.42, 0.1], [1.16, 0.28, 0.53], [3.02, 4.54, 3.16], [3.16, 1.3, 6.61], [1.82, 4.16, 8.56], [9.3, 6.22, 6.06], [5.23, 3.17, 1.9], [5.7, 1.42, 4.34], [4.99, 7.83, 9.36], [6.7, 1.71, 7.34], [6.48, 0.55, 1.27], [0.77, 6.45, 1.64], [2.88, 2.61, 5.52], [6.6, 3.49, 6.71], [9.64, 2.2, 6.12]], "Co": [[7.59, 5.3, 6.76], [4.34, 7.15, 7.61], [4.96, 1.08, 2.47], [3.57, 9.23, 8.49], [1.23, 3.67, 6.37], [0.64, 2.23, 1.32], [3.9, 3.78, 9.59], [9.37, 2.35, 3.67], [2.35, 8.02, 6.69], [9.21, 7.33, 2.48], [7.98, 8.6, 4.17], [5.01, 4.94, 7.16], [9.32, 4.14, 5.36], [9.8, 10.06, 2.61], [6.71, 7.39, 2.78], [7.97, 4.9, 9.15], [1.76, 3.03, 3.79], [5.32, 5.69, 9.59], [8.65, 2.7, 9.71], [6.7, 6.95, 8.29], [0.23, 4.24, 9.84], [8.22, 6.09, 4.35], [8.43, 3.1, 7.45], [6.6, 4.04, 0.71], [10.04, 5.02, 7.68], [4.26, 4.94, 1.53], [5.44, 9.43, 4.14], [9.58, 6.49, 9.95], [8.67, 8.55, 8.92], [3.17, 2.76, 1.68], [0.21, 9.54, 6.84], [2.15, 0.68, 2.28], [2.88, 6.72, 2.3], [8.26, 1.66, 1.5], [3.29, 3.15, 7.52], [4.44, 5.85, 3.88], [6.84, 2.75, 2.99], [6.41, 5.11, 2.73], [1.66, 4.68, 1.73], [3.39, 4.46, 5.34], [2.63, 8.9, 0.62], [1.3, 8.22, 2.79], [9.4, 0.38, 10.07], [5.21, 1.99, 0.31], [7.07, 0.84, 9.41], [3.64, 9.18, 2.6], [4.92, 7.35, 1.17], [2.92, 1.2, 10.07], [1.27, 1.41, 5.71], [4.47, 3.16, 3.72], [2.36, 5.59, 7.24], [7.34, 6.57, 0.66], [6.75, 0.04, 5.93], [10.0, 7.95, 4.94], [3.49, 7.99, 4.64]], "Fe": [[0.4, 7.26, 7.5], [6.13, 4.43, 4.98], [6.18, 9.2, 8.07], [1.64, 9.43, 4.69], [3.44, 0.96, 4.34], [4.94, 9.68, 0.24], [6.11, 3.3, 8.64], [7.86, 9.08, 1.25], [5.02, 2.33, 6.06], [0.26, 8.42, 0.7], [8.52, 0.65, 7.49], [7.56, 2.23, 5.32], [1.27, 9.25, 8.83], [8.23, 8.24, 6.61], [7.33, 0.46, 3.31], [4.73, 1.21, 8.24], [4.3, 9.65, 6.24], [9.25, 0.31, 4.99]], "Sc": [[2.42, 6.45, 9.68], [1.24, 5.83, 4.47], [5.96, 7.25, 5.57], [9.11, 4.56, 1.95], [0.87, 1.86, 8.42]]}}, "density": {"method": "The volume that VASP's r²SCAN gave after the learned potential's quench.", "known_error": "Against 31 measured amorphous metals it was 3% high on average, and its root-mean-square error in a change was 9%.", "g_per_cm3": 7.53}}